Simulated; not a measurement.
{"formula": "BaCaCr2O8", "space_group": "P-3m1", "property": "elastic stiffness", "method": {"name": "r²SCAN, from the stresses under strains of about 1% with the atoms relaxed, at 0 K", "program": "dft", "known_error": "In our tests of r²SCAN on semiconductors and insulators without moments, the bulk modulus was typically 6% from the measured one (167 crystals), and the shear modulus 4%, mostly too high (57)."}, "notes": ["The constants are the independent ones, in Voigt's notation, with x along a and y in the plane of a and b.", "The first three moduli are a polycrystal's, as Hill's means of Reuss's and Voigt's bounds, and they give the sound speeds and the Debye temperature. The hydrostatic bulk modulus is a single crystal's, in the limit of zero pressure. The minimum conductivity is Cahill's estimate of what vibrations alone would carry in the same solid fully disordered, at high temperature, and isn't the crystal's.", "An elastically stable crystal can still have unstable vibrations.", "The remaining notes are on the crystal's structure and ground state.", "In a chromate or an alkali metal's vanadate, the gap in r²SCAN can be too wide, as four were by 15 to 23% in our tests."], "caution": "Some of these results are doubtful; see the notes after them.", "structure": {"cell": {"a": 5.599, "c": 7.658}, "sites": [["Ba", "1a", 0, 0, 0], ["Ca", "1b", 0, 0, 0.5], ["Cr", "2d", "1/3", "2/3", 0.2224], ["O", "2d", "1/3", "2/3", 0.0106], ["O", "6i", 0.1728, 0.8272, 0.291]], "relaxed_in": "r²SCAN", "starting_structure": "a calculated one from the Alexandria database"}, "values": {"bulk_modulus_GPa": 55.1, "shear_modulus_GPa": 18.1, "young_modulus_GPa": 48.9, "poisson_ratio": 0.35, "elastically_stable": true, "elastic_constants_GPa": {"C11": 85.1, "C12": 45.1, "C13": 39.1, "C33": 79.9, "C44": 21.7, "C14": 12.0}, "density_g_per_cm3": 3.27, "hydrostatic_bulk_modulus_GPa": 55.0, "bulk_modulus_bounds_GPa": [55.0, 55.2], "shear_modulus_bounds_GPa": [15.0, 21.1], "universal_anisotropy_index": 2.0, "bulk_over_shear_modulus": 3.05, "young_moduli_along_x_y_z_GPa": [41.4, 41.4, 56.4], "linear_compressibilities_along_x_y_z_per_TPa": [5.55, 5.55, 7.08], "longitudinal_sound_speed_km_per_s": 4.92, "transverse_sound_speed_km_per_s": 2.35, "mean_sound_speed_km_per_s": 2.64, "debye_temperature_K": 304, "minimum_lattice_thermal_conductivity_W_per_m_K": 0.8}, "ground_state": {"method": "r²SCAN", "program": "dft", "energy_above_hull_meV_per_atom": 41, "magnetic_order": "none"}, "notes_on_the_results": {"notes": ["The crystal is so anisotropic that its polycrystal's shear modulus, and what follows from that, is only a rough guide."]}, "run_times": {"this_property": ["r²SCAN relaxation in a fixed cell for the elastic constants, 4 runs (12 atoms, 108 k-points, 5 steps): 11 to 14 s each on 16 vCPUs (AMD EPYC), summing to 50 s.", "r²SCAN relaxation in a fixed cell for the elastic constants (12 atoms, 108 k-points, 1 step): 17 s on 4 vCPUs (AMD EPYC).", "Together these used 14 vCPU-minutes."]}}